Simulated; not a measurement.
{"formula": "Y5BSe4", "space_group": "I4/m", "property": "orbital make-up of the electronic states", "method": {"name": "r²SCAN, with Löwdin's projections of the states", "program": "our DFT code", "known_error": "In our tests on 61 crystals, our DFT code and VASP agreed within 0.05 eV on a centre and 1 point on a share nine times in ten, but another choice of orbitals often changes a share by 10 to 60% of itself, and typically moves a centre by 0.1 eV, or by 0.3 for an early metal's d and 0.7 for a metal's p."}, "notes": ["Our DFT code projects the states on free atoms' orbitals, made orthogonal by Löwdin's method, and our own script averages over energy, so counts and shares are approximate.", "A shell's centre is the mean energy of the middle 80% of its filled states, over all its element's atoms, and its marks are the means around their 10% and 90% points. Its count includes its share of the bonds, so a formally empty shell has one too.", "Energies are from the Fermi level, and states are counted down to −17 eV. A shell may have gaps between its marks, so its centre is a mean and needn't be a level. Weight in a distant band can pull a mark far out, and the centre too.", "Densities of states are of both spins, and are converged to about 5%, except beside narrow peaks and in dips. Those at the Fermi level are averaged over about 0.1 eV, so beside a steep edge they take in its tail.", "The rest of the states lies in shells that aren't named, such as most elements' outer s, or in no orbital, as between the atoms. Most metals' empty p shells aren't projected on, so their neighbours' counts and shares take in part of that weight.", "The d shell of Y is wide enough to take in part of the neighbours' states, so its weight in the filled states and at the Fermi level can be too high.", "These states are calculated without spin–orbit coupling, which would split Se 4p."], "values": {"filled_shells": {"Y 4d": {"electrons_per_atom": 2.0, "centre_eV": null, "lower_mark_eV": null, "upper_mark_eV": -0.6}, "B 2p": {"electrons_per_atom": 2.7, "centre_eV": -1.5, "lower_mark_eV": -2.2, "upper_mark_eV": -1.1}, "Se 4p": {"electrons_per_atom": 4.6, "centre_eV": -4.87, "lower_mark_eV": -6.0, "upper_mark_eV": -3.9}}, "states_at_the_fermi_level_per_eV_per_atom": 0.3, "mean_states_per_eV_per_atom_in_ranges_from_the_fermi_level": {"−1.5 to 0 eV": 0.33, "−0.3 to 0 eV": 0.27, "0 to 0.3 eV": 0.39, "0 to 1.5 eV": 0.48}, "shares_at_the_fermi_level_percent": {"Y 4d": 83, "Se 4p": 7, "B 2p": 5, "the rest": 5}, "states_at_the_fermi_level_per_eV_per_atom_of_its_element": {"Y 4d": 0.51, "B 2p": 0.14, "Se 4p": 0.052}}, "structure": {"cell": {"a": 9.043, "c": 5.69}, "sites": [["Y", "2a", 0, 0, 0], ["Y", "8h", 0.2303, 0.4085, 0], ["B", "2b", 0, 0, 0.5], ["Se", "8h", 0.0933, 0.6956, 0]], "relaxed_in": "r²SCAN", "starting_structure": "a calculated one from the Alexandria database"}, "ground_state": {"method": "r²SCAN", "program": "our DFT code", "energy_above_hull_meV_per_atom": 15, "magnetic_order": "none"}, "notes_on_the_results": {"notes": ["Part of Y 4d lies far down, among the s bands, which pull its lower mark down to −9.6 eV, and can pull its centre too, which comes out at −3.46 eV, so neither is given as a value.", "Within 1.5 eV of the Fermi level the density of states, per eV and atom and averaged over about 0.1 eV, is highest (1.32) at the lower end of that range. Within 1.5 eV of the Fermi level it is lowest (0.098) at −1.00 eV."]}, "run_times": {"this_property": ["Our DFT code, r²SCAN single point with density of states (10 atoms, 8×8×8 k-mesh, 14×14×14 k-mesh for the density of states): 42 s on 16 vCPUs (AMD EPYC)."]}}